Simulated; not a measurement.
{"step": "CH3CH* → CH2CH* + H*", "face": "γ-TiAl(110)", "about": "Part of a network of reactions for the thermal atomic layer deposition of TiAl on itself. The slab was cut from the crystal at rev-vdW-DF2's lattice (a = 2.808, c = 4.064 Å), and is 8.4 Å thick, with its lowest 57% of atoms held and Al outermost. Its indices are those of the usual four-atom cell, whose a is √2 times that one. In rev-vdW-DF2 it had the lowest surface energy, by only 1 to 3%, of 8 endings of 5 low-index faces that aren't polar, each in its smallest cell, at chemical potentials midway between those of the film's equilibria with its two neighbouring solids. In rev-vdW-DF2's tests of this slab with Cl, CO and an adatom, a finer k-mesh than the energies' moved an energy of adsorption by up to 0.02 eV (1.3%), a wider cell (where the site was the same) by 0.02 eV (1.4%), and more held layers by 0.09 eV (6.0%), where the percentages are of those energies' mean size. The film is taken to be this form of the crystal, though it may grow in another, or be amorphous. The clean slab has no moment in rev-vdW-DF2, but r²SCAN+rVV10 has a magnetic state that is 5 meV an atom lower, which isn't used.", "method": "Plane-wave PAW DFT in our DFT code. rev-vdW-DF2 made the structures and vibrations, from starts that learned potentials proposed, and r²SCAN+rVV10, optB88-vdW and RPBE are single points on those structures. optB88-vdW is close kin to rev-vdW-DF2, so their agreement shows little, and RPBE has no dispersion, so it binds large fragments too weakly. A star marks what is adsorbed. Each fragment is alone in its cell on a clean face, where a film that grows is crowded and rough. Energies are electronic, with no zero-point energy unless they say so. The slab is Al48Ti36, with its lowest 48 atoms held, in a cell of 1.37 nm² by 25 Å, with a dipole correction. Its k-mesh is 2×2 shifted for structures and 3×3 for energies, which are extrapolated from a Gaussian smearing of 0.2 eV. Each energy had a search for lower electronic states. rev-vdW-DF2's also tested for a magnet, and the other methods have spin only where it found one. Wavenumbers are with the slab held still, so by the reduced mass the stretch of a bond to one of its atoms is too low, by up to about half where that atom is much the lighter. Reactants and products are each at their lowest found, and apart, from runs that aren't among those timed here. Atoms count as bonded within 1.22 times the sum of their covalent radii plus 0.1 Å, and hollows of different stacking aren't told apart.", "search": "The learned potential PET-MAD began 18 scans and 40 guesses with the bonds half made, and refined the lowest, which it also tried at 24 other places. Another learned potential climbed from 32 copies of the lowest tops. DFT tried 2 of the lowest paths, and a lower one may exist. Moves between sites and conformers are taken to be faster than the step. One calculator jumped between all these structures, which is the likely cause of any warning on its trajectory's energy.", "known_errors": ["Against 15 barriers of small molecules on Ru, Rh, Ir and NiAl, derived from measurements (three are those of functionals that match molecular beams, one of them RPBE), the mean absolute error was 0.41 eV (46% of the mean size) in rev-vdW-DF2, 0.50 (55%) in r²SCAN+rVV10, 0.35 (39%) in optB88-vdW and 0.16 (18%) in RPBE. On average rev-vdW-DF2 put the 7 from the gas 0.56 eV (77%) too low, the 5 splittings on the surface 0.29 eV (31%) too low and the 3 recombinations 0.28 eV (22%) too high. In rev-vdW-DF2, 29 differences between them of over 0.2 eV (0.87 on average) were 58% off, and 86% had the right sign. So rev-vdW-DF2 missed our pass mark (0.2 eV and 25%, with differences under 50% off and 85% right in sign). RPBE met it. Trends between faces are barely tested. No measured case had a halogen, a precursor or a large ligand, or was on Mo or a silicide.", "A random 162 steps were searched again on PET-MAD alone, about three times as hard and from another seed. In rev-vdW-DF2 its top was over 0.1 eV lower (about 14% of a typical barrier) in 24, and that much higher in 11. Only 10 of the lower ones were converged saddles that lead to the products, and those were at most 0.5 eV lower.", "As a test of the program alone, VASP made r²SCAN+rVV10 single points on the same structures for 1099 steps of smaller fragments without spin. Its barriers differed from our DFT code's by a mean 0.004 eV (0.6% of their mean size), and by at most 0.03."], "outcome": "The top is a saddle that was converged on DFT's forces, with a negative curvature along its mode. DFT relaxations from its two sides gave the structures before and after it. Those could stop at 0.05 eV/Å, so either may be a shelf and no true minimum.", "top_above_the_reactants_eV": {"rev-vdW-DF2": 1.04, "r²SCAN+rVV10": 1.16, "optB88-vdW": 1.08, "RPBE": 1.21, "range": "0.17 eV, 15% of their mean size (0.12 eV without RPBE)"}, "reaction_energy_eV": {"rev-vdW-DF2": 0.05, "r²SCAN+rVV10": 0.07, "optB88-vdW": 0.05, "RPBE": 0.16, "range": "0.11 eV, of values near zero (0.02 eV without RPBE)", "signs": "agree"}, "rates": {"about": "By transition-state theory, at kT/h over the highest in free energy of the top and the two sides, with no tunnelling, diffusion or count of equivalent paths. Where two fragments meet, a constant is per site, and is to be multiplied by both coverages. The adsorbate's atoms vibrate harmonically on a rigid slab, with imaginary modes and those under 50 cm⁻¹ raised to that, which understates the entropy of what is loosely bound.", "°C": [200, 300, 400], "forward": {"rev-vdW-DF2_zero_point_change_to_the_top_eV": -0.16, "rev-vdW-DF2_prefactor_over_the_top_at_300_°C_per_s": "2.8e+12", "log10_rate_constant_per_s": {"rev-vdW-DF2": [3.0, 4.7, 5.9], "r²SCAN+rVV10": [1.7, 3.6, 5.0], "optB88-vdW": [2.6, 4.3, 5.6], "RPBE": [1.2, 3.2, 4.6], "range": [1.8, 1.5, 1.3], "range_without_RPBE": [1.3, 1.1, 0.9]}}, "backward": {"rev-vdW-DF2_zero_point_change_to_the_top_eV": -0.03, "rev-vdW-DF2_prefactor_over_the_top_at_300_°C_per_s": "1.0e+13", "log10_rate_constant_per_s": {"rev-vdW-DF2": [2.7, 4.6, 5.9], "r²SCAN+rVV10": [1.7, 3.7, 5.1], "optB88-vdW": [2.3, 4.2, 5.6], "RPBE": [2.1, 4.0, 5.4], "range": [1.0, 0.9, 0.8], "range_without_RPBE": [1.0, 0.9, 0.8]}}}, "in_rev-vdW-DF2": {"apart": {"CH3CH*": "C to 2 Al and 2 Ti; H to 1 Ti", "CH2CH*": "C to 2 Al and 2 Ti; H to 1 Ti; C to 1 Al", "H*": "H to 1 Al and 2 Ti"}, "along_the_path": {"before": {"eV_against_the_top_on_the_structures_mesh": -1.06, "parting_C3–H5_Å": 1.1, "bonded": "C to 2 Al and 2 Ti; H to 1 Ti"}, "top": {"eV_against_the_top_on_the_structures_mesh": 0.0, "parting_C3–H5_Å": 1.57, "bonded": "C to 1 Al and 2 Ti; H to 1 Ti; C to 1 Ti; H to 1 Al and 1 Ti"}, "after": {"eV_against_the_top_on_the_structures_mesh": -0.62, "parting_C3–H5_Å": 2.59, "bonded": "C to 1 Al and 2 Ti; H to 1 Ti; C to 1 Al and 1 Ti; H to 1 Al and 2 Ti"}}, "at_the_top": {"bonds_to_the_slab_Å": {"C1–Al(s)": [2.02], "C1–Ti(s)": [2.23, 2.23], "H2–Ti(s)": [2.07], "C3–Ti(s)": [2.46], "H5–Ti(s)": [1.88], "H5–Al(s)": [2.02]}, "own_bonds_Å": {"C1–H2": 1.14, "C1–C3": 1.45, "C3–H4": 1.1, "C3–H6": 1.1}, "bader_charge_e": -1.75, "bader_charges_e": {"C1": -1.14, "H2": -0.03, "C3": -0.14, "H4": 0.01, "H5": -0.44, "H6": -0.01}, "work_function_eV": {"clean": 4.29, "with_it": 4.04}, "d_band_centre_of_the_bonded_atoms_when_clean_eV": 1.13, "largest_move_of_a_slab_atom_Å": 0.39, "wavenumbers_cm-1": "1027i 182 257 277 378 479 550 715 859 981 1036 1155 1177 1414 1452 2531 2890 2965", "structure_Å": "C1 0.00 0.00 0.62; H2 -0.50 -0.97 0.93; C3 -0.41 1.14 1.41; H4 0.36 1.71 1.96; H5 -0.82 2.38 0.53; H6 -1.34 1.06 2.00; Ti(s) -0.43 -1.33 -1.11; Ti(s) -0.53 1.39 -1.04; Al(s) 1.96 -0.03 0.13; Al(s) -2.71 2.83 -0.01"}}, "run_times": ["a search for a fragment's poses with the learned potential PET-MAD (90 atoms): 169 s on 16 vCPUs (AMD EPYC).", "a search for a step's saddles with the learned potential PET-MAD (90 atoms): 1,029 s on 16 vCPUs (AMD EPYC).", "rev-vdW-DF2 search for a saddle and its ends in our DFT code, with the learned potential PET-MAD choosing the steps (90 atoms): 911 s on 16 vCPUs (Intel Xeon).", "rev-vdW-DF2 relaxation of a slab in our DFT code (84 atoms): 24 s on 16 vCPUs (AMD EPYC).", "rev-vdW-DF2 single point on a slab in our DFT code, with a search for lower electronic states, 3 runs (84 to 90 atoms): 22 to 1,038 s each on 16 vCPUs (AMD EPYC, Intel Xeon).", "r²SCAN+rVV10 single point on a slab in our DFT code, with a search for lower electronic states, 2 runs (84 to 90 atoms): 85 to 136 s each on 16 vCPUs (AMD EPYC).", "optB88-vdW single point on a slab in our DFT code, with a search for lower electronic states, 2 runs (84 to 90 atoms): 35 to 236 s each on 16 vCPUs (AMD EPYC, Intel Xeon).", "RPBE single point on a slab in our DFT code, with a search for lower electronic states, 2 runs (84 to 90 atoms): 26 to 66 s each on 16 vCPUs (AMD EPYC, Intel Xeon).", "searches for saddles and their ends with a learned potential, and not DFT (90 atoms): 22 s on one shared H100.", "rev-vdW-DF2 force constants of an adsorbate by finite differences in our DFT code (90 atoms): 494 s on 16 vCPUs (AMD EPYC)."]}